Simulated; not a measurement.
{"formula": "Y2Ir3CuP4", "space_group": "P-4m2", "property": "electric field gradients and quadrupole couplings", "method": {"name": "r²SCAN", "program": "dft", "known_error": "These runs use's own PAW data, which differ from the ground state's."}, "notes": ["The gradients are for atoms at rest. Vzz is the tensor's principal value of largest size. A coupling is the size of eQVzz/h, for the isotope's tabulated quadrupole moment Q (Stone, IAEA, INDC(NDS)-0833, 2021). A site's number counts its element's sites in the structure's order.", "Spin–orbit coupling is left out, which can move the gradients at and beside Ir. In our tests it moved some heavy elements' by next to nothing, and Bi's in Bi₂Se₃ by over half."], "caution": "Some of these results are doubtful; see the notes after them.", "values": {"sites": {"Y": {"Vzz_1e21_V_per_m2": 1.42, "asymmetry": 0.37}, "Ir1": {"Vzz_1e21_V_per_m2": -17.0, "asymmetry": 0.0, "Vzz_axis": "along c", "isotope": "191Ir", "quadrupole_coupling_size_MHz": 336, "highest_NQR_line_MHz": 168}, "Ir2": {"Vzz_1e21_V_per_m2": -7.52, "asymmetry": 0.41, "Vzz_axis": "along c (towards a neighbouring P)", "isotope": "191Ir", "quadrupole_coupling_size_MHz": 148, "highest_NQR_line_MHz": 76.2}, "Cu": {"Vzz_1e21_V_per_m2": 0.41, "asymmetry": 0.0, "isotope": "63Cu", "quadrupole_coupling_size_MHz": 2.2, "highest_NQR_line_MHz": 1.1}, "P1": {"Vzz_1e21_V_per_m2": -1.53, "asymmetry": 0.0}, "P2": {"Vzz_1e21_V_per_m2": -2.01, "asymmetry": 0.0}, "P3": {"Vzz_1e21_V_per_m2": 0.6, "asymmetry": 0.09}}}, "structure": {"cell": {"a": 4.132, "c": 9.419}, "sites": [["Y", "2g", 0, 0.5, 0.255], ["Ir", "1a", 0, 0, 0], ["Ir", "2g", 0, 0.5, 0.6139], ["Cu", "1b", 0.5, 0.5, 0], ["P", "1c", 0.5, 0.5, 0.5], ["P", "1d", 0, 0, 0.5], ["P", "2g", 0, 0.5, 0.8638]], "relaxed_in": "r²SCAN", "starting_structure": "a calculated one from the Alexandria database"}, "ground_state": {"method": "r²SCAN", "program": "dft", "energy_above_hull_meV_per_atom": 101, "magnetic_order": "none"}, "notes_on_the_results": {"notes": ["By Löwdin's projections in the DFT code, Ir1's d orbitals hold 8.19 electrons, and dxy + dx²−y² − (dxz + dyz)/2 − dz² is −0.02, with z along the axis of Vzz; Ir2's d orbitals hold 8.05 electrons, and dxy + dx²−y² − (dxz + dyz)/2 − dz² is −0.10, with z along the axis of Vzz. These counts move charge from anions to cations, so they compare only between sites with like neighbours, and to about 0.03 electron. A positive imbalance makes Vzz more positive, but uneven p orbitals, which aren't counted, often outweigh it.", "The gradient at Ir1 and Ir2 is less sure than the known error says.", "At Y, Cu, P1, P2 and P3, a coarser mesh of k-points may change the gradient by up to a quarter, or by 0.04 × 10²¹ V/m² where it is small."]}, "run_times": {"this_property": ["r²SCAN single point with electric field gradients (10 atoms, 2,352 k-points): 76 s on 4 vCPUs (Intel Xeon).", "r²SCAN single point with electric field gradients on a coarser k-mesh as a check (10 atoms, 1,152 k-points): 67 s on 4 vCPUs (Intel Xeon).", "r²SCAN single point (10 atoms, 576 k-points): 29 s on 4 vCPUs (AMD EPYC).", "Together these used 11 vCPU-minutes."]}}